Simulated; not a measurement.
{"step": "Mo(CO)(NO)* → Mo(CO)* + NO*", "face": "Mo(111)", "about": "Part of a network of reactions for the thermal atomic layer deposition of Mo on itself. The slab was cut from the crystal at rev-vdW-DF2's lattice (a = 3.149 Å), and is 9.7 Å thick, with its lowest 50% of atoms held. In rev-vdW-DF2 its surface energy is 8% above that of the lowest face that was tried, (110). In rev-vdW-DF2's tests of this slab with Cl, CO and an adatom, a finer k-mesh than the energies' moved an energy of adsorption by up to 0.03 eV (1.5%), a wider cell (where the site was the same) by 0.010 eV (0.6%), and more held layers by 0.06 eV (3.7%), where the percentages are of those energies' mean size.", "method": "Plane-wave PAW DFT in our DFT code. rev-vdW-DF2 made the structures and vibrations, from starts that learned potentials proposed, and r²SCAN+rVV10, optB88-vdW and RPBE are single points on those structures. optB88-vdW is close kin to rev-vdW-DF2, so their agreement shows little, and RPBE has no dispersion, so it binds large fragments too weakly. A star marks what is adsorbed. Each fragment is alone in its cell on a clean face, where a film that grows is crowded and rough. Energies are electronic, with no zero-point energy unless they say so. The slab is Mo84, with its lowest 42 atoms held, in a cell of 1.20 nm² by 25 Å, with a dipole correction. Its k-mesh is 2×2 shifted for structures and 3×3 shifted for energies, which are extrapolated from a Gaussian smearing of 0.2 eV. Each energy had a search for lower electronic states. rev-vdW-DF2's also tested for a magnet, and the other methods have spin only where it found one. Wavenumbers are with the slab held still, so by the reduced mass the stretch of a bond to one of its atoms is too low, by up to about half where that atom is much the lighter. Reactants and products are each at their lowest found, and apart, from runs that aren't among those timed here. Atoms count as bonded within 1.22 times the sum of their covalent radii plus 0.1 Å, and hollows of different stacking aren't told apart.", "search": "The learned potential PET-MAD began 18 scans and 40 guesses with the bonds half made, and refined the lowest, which it also tried at 24 other places. Another learned potential climbed from 32 copies of the lowest tops. DFT tried 3 of the lowest paths, and a lower one may exist. Moves between sites and conformers are taken to be faster than the step. One calculator jumped between all these structures, which is the likely cause of any warning on its trajectory's energy.", "known_errors": ["Against 15 barriers of small molecules on Ru, Rh, Ir and NiAl, derived from measurements (three are those of functionals that match molecular beams, one of them RPBE), the mean absolute error was 0.41 eV (46% of the mean size) in rev-vdW-DF2, 0.50 (55%) in r²SCAN+rVV10, 0.35 (39%) in optB88-vdW and 0.16 (18%) in RPBE. On average rev-vdW-DF2 put the 7 from the gas 0.56 eV (77%) too low, the 5 splittings on the surface 0.29 eV (31%) too low and the 3 recombinations 0.28 eV (22%) too high. In rev-vdW-DF2, 29 differences between them of over 0.2 eV (0.87 on average) were 58% off, and 86% had the right sign. So rev-vdW-DF2 missed our pass mark (0.2 eV and 25%, with differences under 50% off and 85% right in sign). RPBE met it. Trends between faces are barely tested. No measured case had a halogen, a precursor or a large ligand, or was on Mo or a silicide.", "In all 26 whole reactions that were checked against tabulated enthalpies (of metal halides, carbonyls and RuO₄), all four methods put the way from the gaseous precursor to the film too far uphill, by a mean 1.6 to 1.9 eV a molecule (47% to 57% of the mean size). Their spread doesn't show this error, and how it's shared among the steps is unknown.", "A random 162 steps were searched again on PET-MAD alone, about three times as hard and from another seed. In rev-vdW-DF2 its top was over 0.1 eV lower (about 14% of a typical barrier) in 24, and that much higher in 11. Only 10 of the lower ones were converged saddles that lead to the products, and those were at most 0.5 eV lower.", "As a test of the program alone, VASP made r²SCAN+rVV10 single points on the same structures for 1099 steps of smaller fragments without spin. Its barriers differed from our DFT code's by a mean 0.004 eV (0.6% of their mean size), and by at most 0.03."], "outcome": "On the lowest proposed path DFT couldn't converge this step's saddle, so the barrier is only an estimate, which may be too high or too low. The top is no stationary point: DFT relaxed it with its reacting coordinates held where PET-MAD's path was highest, and with springs on any other bond within the adsorbate that was about to part. ", "reaction_energy_eV": {"rev-vdW-DF2": 0.24, "r²SCAN+rVV10": 0.27, "optB88-vdW": 0.27, "RPBE": 0.36, "range": "0.12 eV, 42% of their mean size (0.03 eV without RPBE)", "signs": "agree"}, "in_rev-vdW-DF2": {"apart": {"Mo(CO)(NO)*": "Mo to 7 Mo; C to 2 Mo; O to 2 Mo; N to 2 Mo", "Mo(CO)*": "Mo to 7 Mo; C to 1 Mo; O to 2 Mo", "NO*": "N to 4 Mo; O to 1 Mo"}, "at_the_top": {"bonds_to_the_slab_Å": {"Mo1–Mo(s)": [2.51, 2.66, 2.69, 2.92, 2.95, 3.11, 3.14], "C2–Mo(s)": [2.25], "O3–Mo(s)": [2.31, 2.4], "N4–Mo(s)": [2.0, 2.04], "O5–Mo(s)": [2.09]}, "own_bonds_Å": {"Mo1–C2": 1.96, "C2–O3": 1.26, "N4–O5": 1.34}, "bader_charge_e": -1.88, "bader_charges_e": {"Mo1": 0.36, "C2": 0.12, "O3": -1.16, "N4": -0.56, "O5": -0.63}, "work_function_eV": {"clean": 4.27, "with_it": 4.58}, "d_band_centre_of_the_bonded_atoms_when_clean_eV": -0.15, "largest_move_of_a_slab_atom_Å": 0.2, "wavenumbers_cm-1": "95 98 119 137 190 195 252 313 333 373 408 451 502 974 1337", "structure_Å": "Mo1 0.00 0.00 0.95; C2 -1.86 0.34 1.48; O3 -3.09 0.61 1.56; N4 2.02 -2.23 1.02; O5 2.17 -3.40 1.66; Mo(s) 0.21 -0.02 -1.55; Mo(s) -2.35 0.46 -0.72; Mo(s) 0.97 -2.44 -0.72; Mo(s) 1.91 1.91 -0.65; Mo(s) -0.62 2.43 0.07; Mo(s) 2.79 -0.59 0.19; Mo(s) -1.53 -2.03 0.06; Mo(s) -4.82 0.94 0.07; Mo(s) 1.94 -4.81 0.14"}}, "run_times": ["a search for a fragment's poses with the learned potential PET-MAD (89 atoms): 907 s on 16 vCPUs (AMD EPYC).", "a search for a step's saddles with the learned potential PET-MAD (89 atoms): 1,448 s on 16 vCPUs (AMD EPYC).", "rev-vdW-DF2 search for a saddle and its ends in our DFT code, with the learned potential PET-MAD choosing the steps, 2 runs (89 atoms): 614 to 1,541 s each on 16 vCPUs (AMD EPYC).", "rev-vdW-DF2 relaxation of a slab in our DFT code (84 atoms): 71 s on 16 vCPUs (Intel Xeon).", "rev-vdW-DF2 single point on a slab in our DFT code, with a search for lower electronic states, 3 runs (84 to 89 atoms): 55 to 976 s each on 16 vCPUs (AMD EPYC, Intel Xeon).", "r²SCAN+rVV10 single point on a slab in our DFT code, with a search for lower electronic states, 2 runs (84 to 89 atoms): 183 to 220 s each on 16 vCPUs (AMD EPYC).", "optB88-vdW single point on a slab in our DFT code, with a search for lower electronic states, 2 runs (84 to 89 atoms): 81 to 89 s each on 16 vCPUs (AMD EPYC, Intel Xeon).", "RPBE single point on a slab in our DFT code, with a search for lower electronic states, 2 runs (84 to 89 atoms): 96 to 168 s each on 16 vCPUs (AMD EPYC, Intel Xeon).", "searches for saddles and their ends with a learned potential, and not DFT (89 atoms): 30 s on one shared H100.", "rev-vdW-DF2 force constants of an adsorbate by finite differences in our DFT code (89 atoms): 1,296 s on 16 vCPUs (Intel Xeon)."]}